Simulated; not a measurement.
{"formula": "Mn2Fe2Ru", "space_group": "C2/m", "property": "orbital make-up of the electronic states", "method": {"name": "r²SCAN, with Löwdin's projections of the states", "program": "our DFT code", "known_error": "In our tests on 61 crystals, our DFT code and VASP agreed within 0.05 eV on a centre and 1 point on a share nine times in ten, but another choice of orbitals often changes a share by 10 to 60% of itself, and typically moves a centre by 0.1 eV, or by 0.3 for an early metal's d and 0.7 for a metal's p."}, "notes": ["Our DFT code projects the states on free atoms' orbitals, made orthogonal by Löwdin's method, and our own script averages over energy, so counts and shares are approximate.", "A shell's centre is the mean energy of the middle 80% of its filled states, over all its element's atoms, and its marks are the means around their 10% and 90% points. Its count includes its share of the bonds, so a formally empty shell has one too.", "Energies are from the Fermi level, and states are counted down to −12 eV. A shell may have gaps between its marks, so its centre is a mean and needn't be a level. Weight in a distant band can pull a mark far out, and the centre too.", "Densities of states are of both spins, and are converged to about 5%, except beside narrow peaks and in dips. Those at the Fermi level are averaged over about 0.1 eV, so beside a steep edge they take in its tail.", "The rest of the states lies in shells that aren't named, such as most elements' outer s, or in no orbital, as between the atoms. Most metals' empty p shells aren't projected on, so their neighbours' counts and shares take in part of that weight.", "The remaining notes are on the crystal's structure and ground state.", "r²SCAN puts the magnetic metals Cr, Fe and Co too low in energy beside many of their compounds, so one that has been made can seem unstable, most of all where that element is among its competing phases.", "r²SCAN can give a metal moments that are too large, or that the real one lacks, and can choose the wrong order.", "r²SCAN's large moments on Mn made several metals' volumes over 5% too large in our tests."], "caution": "The crystal's structure or ground state is in some doubt; see the notes after the results.", "structure": {"cell": {"a": 14.704, "b": 3.061, "c": 5.826, "beta": 101.09}, "sites": [["Mn", "4i", -0.0045, 0, 0.2527], ["Mn", "4i", 0.2006, 0, 0.8498], ["Fe", "4i", 0.1998, 0, 0.3648], ["Fe", "4i", 0.3945, 0, 0.4622], ["Ru", "4i", 0.397, 0, 0.9393]], "relaxed_in": "r²SCAN", "starting_structure": "a calculated one from the Alexandria database"}, "values": {"filled_shells": {"Mn 3d": {"electrons_per_atom": 5.6, "centre_eV": -2.75, "lower_mark_eV": -4.6, "upper_mark_eV": -0.9}, "Fe 3d": {"electrons_per_atom": 6.7, "centre_eV": -2.61, "lower_mark_eV": -4.6, "upper_mark_eV": -0.8}, "Ru 4d": {"electrons_per_atom": 7.5, "centre_eV": -2.74, "lower_mark_eV": -4.8, "upper_mark_eV": -0.7}}, "states_at_the_fermi_level_per_eV_per_atom": 0.6, "mean_states_per_eV_per_atom_in_ranges_from_the_fermi_level": {"−1.5 to 0 eV": 1.09, "−0.3 to 0 eV": 0.75, "0 to 0.3 eV": 0.56, "0 to 1.5 eV": 0.74}, "shares_at_the_fermi_level_percent": {"Fe 3d": 34, "Ru 4d": 24, "Mn 3d": 24, "the rest": 19}, "states_at_the_fermi_level_per_eV_per_atom_of_its_element": {"Mn 3d": 0.36, "Fe 3d": 0.5, "Ru 4d": 0.72}}, "ground_state": {"method": "r²SCAN", "program": "our DFT code", "energy_above_hull_meV_per_atom": 89, "magnetic_order": "antiferromagnetic"}, "notes_on_the_results": {"notes": ["Within 1.5 eV of the Fermi level the density of states, per eV and atom and averaged over about 0.1 eV, is highest (1.51) at −1.20 eV. Within 1.5 eV of the Fermi level it is lowest (0.49) at +0.10 eV.", "The remaining notes are on the crystal's structure and ground state.", "The crystal's relaxation moved far from the starting structure."]}, "run_times": {"this_property": ["Our DFT code, r²SCAN single point with density of states (20 atoms, 12×12×12 k-mesh, 22×22×22 k-mesh for the density of states, spin-polarised): 13 min on 32 vCPUs (Intel Xeon)."]}}